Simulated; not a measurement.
{"formula": "Ta2Ir2Au", "space_group": "P4/mbm", "property": "orbital make-up of the electronic states", "method": {"name": "r²SCAN, with Löwdin's projections of the states", "program": "our DFT code", "known_error": "In our tests on 61 crystals, our DFT code and VASP agreed within 0.05 eV on a centre and 1 point on a share nine times in ten, but another choice of orbitals often changes a share by 10 to 60% of itself, and typically moves a centre by 0.1 eV, or by 0.3 for an early metal's d and 0.7 for a metal's p."}, "notes": ["Our DFT code projects the states on free atoms' orbitals, made orthogonal by Löwdin's method, and our own script averages over energy, so counts and shares are approximate.", "A shell's centre is the mean energy of the middle 80% of its filled states, over all its element's atoms, and its marks are the means around their 10% and 90% points. Its count includes its share of the bonds, so a formally empty shell has one too.", "Energies are from the Fermi level, and states are counted down to −12 eV, or −17 for Ta 5d. A shell may have gaps between its marks, so its centre is a mean and needn't be a level. Weight in a distant band can pull a mark far out, and the centre too.", "Densities of states are of both spins, and are converged to about 5%, except beside narrow peaks and in dips. Those at the Fermi level are averaged over about 0.1 eV, so beside a steep edge they take in its tail.", "The rest of the states lies in shells that aren't named, such as most elements' outer s, or in no orbital, as between the atoms. Most metals' empty p shells aren't projected on, so their neighbours' counts and shares take in part of that weight.", "These states are calculated without spin–orbit coupling, which would split Au 5d, Ir 5d and Ta 5d."], "values": {"filled_shells": {"Ta 5d": {"electrons_per_atom": 3.9, "centre_eV": -3.32, "lower_mark_eV": -6.3, "upper_mark_eV": -0.6}, "Ir 5d": {"electrons_per_atom": 7.9, "centre_eV": -3.77, "lower_mark_eV": -6.0, "upper_mark_eV": -1.8}, "Au 5d": {"electrons_per_atom": 9.6, "centre_eV": -4.66, "lower_mark_eV": -6.1, "upper_mark_eV": -2.7}}, "states_at_the_fermi_level_per_eV_per_atom": 0.55, "mean_states_per_eV_per_atom_in_ranges_from_the_fermi_level": {"−1.5 to 0 eV": 0.51, "−0.3 to 0 eV": 0.5, "0 to 0.3 eV": 0.62, "0 to 1.5 eV": 0.52}, "shares_at_the_fermi_level_percent": {"Ta 5d": 57, "Ir 5d": 22, "Au 5d": 4, "the rest": 16}, "states_at_the_fermi_level_per_eV_per_atom_of_its_element": {"Ta 5d": 0.78, "Ir 5d": 0.3, "Au 5d": 0.12}}, "structure": {"cell": {"a": 7.604, "c": 2.921}, "sites": [["Ta", "4g", 0.1627, 0.6627, 0], ["Ir", "4h", 0.3672, 0.8672, 0.5], ["Au", "2b", 0, 0, 0.5]], "relaxed_in": "r²SCAN", "starting_structure": "a calculated one from the Alexandria database"}, "ground_state": {"method": "r²SCAN", "program": "our DFT code", "energy_above_hull_meV_per_atom": 55, "magnetic_order": "none"}, "notes_on_the_results": {"notes": ["Within 1.5 eV of the Fermi level the density of states, per eV and atom and averaged over about 0.1 eV, is highest (0.66) at +0.30 eV. Within 1.5 eV of the Fermi level it is lowest (0.42) at +1.00 eV."]}, "run_times": {"this_property": ["Our DFT code, r²SCAN single point with density of states (10 atoms, 300 k-points, 1,782-point k-mesh for the density of states): 13 s on 16 vCPUs (AMD EPYC)."]}}